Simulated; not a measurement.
{"formula": "SrRhGa2", "space_group": "Cmcm", "property": "Bader charges", "method": {"name": "r²SCAN, with Bader's analysis of the density", "program": "our DFT code", "known_error": "In our tests on over 100 crystals, our DFT code's and VASP's mean charges of an element differed by 0.01 e in the median, and by about 0.3 e at most, in perchlorates, where our DFT code's match a calculation with all the electrons."}, "notes": ["A Bader charge is not an oxidation state: in a salt it's usually smaller, and in an alloy it also counts how the atoms share the space.", "Our own script averages the atoms' charges, and gives any maximum of the density on a bond between two like atoms of a non-metal or metalloid to those atoms.", "Electrons between the atoms, as in an electride, count as an atom's unless the density has a maximum there."], "structure": {"cell": {"a": 4.167, "b": 11.215, "c": 7.275}, "sites": [["Sr", "4c", 0, 0.0529, 0.25], ["Rh", "4c", 0, 0.7832, 0.25], ["Ga", "8f", 0, 0.3255, 0.0581]], "relaxed_in": "r²SCAN", "starting_structure": "a calculated one from the Alexandria database"}, "values": {"mean_charges_e": {"Sr": 1.36, "Rh": -1.2, "Ga": -0.08}, "mean_basin_volumes_Å3": {"Sr": 19.7, "Rh": 23.2, "Ga": 21.0}}, "ground_state": {"method": "r²SCAN", "program": "our DFT code", "energy_above_hull_meV_per_atom": 56, "magnetic_order": "none"}, "run_times": {"this_property": ["Our DFT code, r²SCAN single point with Bader charges (8 atoms, 540 k-points): 30 s on 4 vCPUs (AMD EPYC)."]}}